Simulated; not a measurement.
{"formula": "Fe4Co5", "space_group": "I4/mmm", "property": "Bader charges", "method": {"name": "r²SCAN, with Bader's analysis of the density", "program": "our DFT code", "known_error": "In our tests on over 100 crystals, our DFT code's and VASP's mean charges of an element differed by 0.01 e in the median, and by about 0.3 e at most, in perchlorates, where our DFT code's match a calculation with all the electrons."}, "notes": ["Sites are numbered by element in the order of the structure's list, and are given only where an element's atoms differ by 0.05 e or more.", "A Bader charge is not an oxidation state: in a salt it's usually smaller, and in an alloy it also counts how the atoms share the space.", "Our own script averages the atoms' charges, and gives any maximum of the density on a bond between two like atoms of a non-metal or metalloid to those atoms.", "Electrons between the atoms, as in an electride, count as an atom's unless the density has a maximum there.", "The remaining notes are on the crystal's structure and ground state.", "r²SCAN puts the magnetic metals Cr, Fe and Co too low in energy beside many of their compounds, so one that has been made can seem unstable, most of all where that element is among its competing phases.", "r²SCAN can give a metal moments that are too large, or that the real one lacks, and can choose the wrong order."], "values": {"mean_charges_e": {"Fe": 0.19, "Co": -0.15}, "charges_of_unlike_sites_e": {"Co1": -0.24, "Co2": -0.13}, "mean_basin_volumes_Å3": {"Fe": 11.0, "Co": 11.6}}, "structure": {"cell": {"a": 8.501, "c": 2.83}, "sites": [["Fe", "8h", 0.335, 0.335, 0], ["Co", "2a", 0, 0, 0], ["Co", "8i", 0.3333, 0, 0]], "relaxed_in": "r²SCAN", "starting_structure": "a calculated one from the Alexandria database"}, "ground_state": {"method": "r²SCAN", "program": "our DFT code", "energy_above_hull_meV_per_atom": 51, "magnetic_order": "ferromagnetic"}, "run_times": {"this_property": ["Our DFT code, r²SCAN single point with Bader charges (9 atoms, 768 k-points, spin-polarised): 2.0 min on 4 vCPUs (AMD EPYC)."]}}